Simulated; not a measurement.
{"reaction": "Nb(O)H3 → Nb(O)H2 + H", "what": "Loss of H from trihydridooxoniobium as a radical, in the gas", "about": "Each species is calculated as one uncharged molecule in vacuum, in its lowest form found, whatever its form in a real solid, liquid or vapour. Molecules are chosen to fill series, and some have never been made.", "series": ["Loss of H from M(O)H3 as a radical, in the gas", "Loss of X from Nb(O)X3 as a radical, in the gas"], "method": {"program": "The DFT code, in Gaussian basis sets, with all electrons and scalar relativity (X2C).", "structures": "Shapes, conformers and spins were searched with the learned potential OrbMol-v2. The lowest few of each spin were then relaxed in PBE0-D3(BJ), which also gave the harmonic vibrations. That used x2c-TZVPPall on C and H, and the energies' basis on other atoms.", "energies": "Single points on those structures, each with a search for lower electronic states, in x2c-TZVPPall (quadruple zeta from K on) with added diffuse functions, and with no counterpoise correction. Open shells are unrestricted, and so is a singlet where that lowers it. Each species has the spin that is lowest in ωB97M-V, which is the main method. ωB97M(2) is a double hybrid. Its second-order term can fail badly for a partly filled d shell, above all in the first row.", "CCSD(T)": "On restricted Hartree–Fock orbitals, in x2c-TZVPPall, plus MP2's change on going to x2c-QZVPPall with added diffuse functions. Hf to Hg instead have cc-pwCVTZ-PP and cc-pwCVQZ-PP, with core potentials. The valence is correlated, with any shells just under it, and the rest is frozen. It isn't extrapolated to a complete basis.", "thermal_terms": "An ideal gas at 1 bar, of rigid rotors with PBE0-D3(BJ)'s unscaled harmonic vibrations. The entropy of modes under about 100 cm⁻¹ is damped by Grimme's formula. Only one conformer counts, so entropies and free energies of floppy molecules are rough. All the methods share these terms, and the spin–orbit shift.", "charges_and_bond_orders": "Intrinsic charges and spin populations come from the DFT code's own form of intrinsic atomic orbitals, and bond orders are Wiberg–Mayer indices in similar orbitals.", "spin_orbit_coupling": "Its shift is that of self-consistent two-component PBE0, in a triple-zeta basis with spin–orbit core potentials on heavy atoms. A light degenerate radical has its first-order lowering instead, and a free F, Cl or Br atom has its hydride's shift plus that lowering (an atom's from the DFT code's built-in PBE atom)."}, "check_against_measurements": "This reaction counts as unchecked, as the check had too few cases like it. On 30 measured transition metals' bond enthalpies (nearly all to F, Cl or methyl, and none of them to Zr or Hf), ωB97M-V is off by a mean of 18 kJ/mol (4.8%), and passes the marks that were set beforehand.", "check_of_the_search": "Of 139 random reactions that were searched again, with 2.5 times the effort and other random starts, 0 of 263 species and 2 of 32 saddles came out over 4 kJ/mol lower. The largest fall in a barrier was 41 kJ/mol (13%). The reaction enthalpies moved by a mean of 0.1 kJ/mol (0.04%). That leaves out 1 whose repeat hadn't ended.", "products_less_reactants": {"enthalpy_at_298_K_kJ_per_mol": {"ωB97M-V": 286.4, "PBE0-D3(BJ)": 276.3, "r²SCAN-D4": 284.5, "ωB97M(2)": 288.5, "CCSD(T)": 291.9}, "agreement": "The 5 values agree on its sign. They span 16 kJ/mol, or 5% of ωB97M-V's.", "its_parts_kJ_per_mol": {"ωB97M-V electronic energy": 301.1, "spin–orbit shift": -0.1, "PBE0-D3(BJ) zero-point energy": -20.4, "heating to 298 K": 5.8}, "PBE0-D3(BJ)_entropy_at_298_K_J_per_mol_K": 126, "ωB97M-V_Gibbs_energy_at_1_bar_kJ_per_mol": {"298 K": 249, "500 K": 223, "700 K": 196}, "D3(BJ)_dispersion's_part_of_PBE0's_value_kJ_per_mol": 1.5}, "the_broken_bond_in_PBE0-D3(BJ)": {"ligand": "H", "distances_Å": {"Nb–H": 1.772}, "bond_order": 0.89, "relaxed_force_constant_N_per_m": 191, "ligand's_intrinsic_charge_e": -0.27, "ligand's_Bader_charge_e": -0.45, "electronic_energy_to_part_the_unrelaxed_fragments_kJ_per_mol": 292, "their_relaxation_afterwards_kJ_per_mol": {"the rest": -1, "the ligand": 0}}, "ceilings_on_the_rate": {"method": "A rough ceiling, as no path was searched: the equilibrium constant, times the rate at which the two products would rejoin if every collision of hard spheres 5 Å across did so, and at most kT/h. A barrier to rejoining, a change of spin or the need to line up makes the real rate lower, perhaps by powers of ten. It's the forward rate alone, in the high-pressure limit, so a small molecule at a reactor's pressure can be far slower, and a surface far faster. The rates aren't checked against measurements, and an error of 10 kJ/mol changes one 8-fold at 300 °C. The methods share their entropies, whose error can be tenfold too, and isn't in the spread.", "200 °C": {"log10_of_the_rate_per_s": {"ωB97M-V": -14.4, "PBE0-D3(BJ)": -13.3, "r²SCAN-D4": -14.2, "ωB97M(2)": -14.6, "CCSD(T)": -15.0}, "spread_across_methods_in_powers_of_ten": 1.7, "in_ωB97M-V": {"set_by": "the products' parting", "ΔH_kJ_per_mol": 288, "log10_of_the_prefactor_of_exp(−ΔH/RT)_per_s": 17.4}}, "300 °C": {"log10_of_the_rate_per_s": {"ωB97M-V": -8.9, "PBE0-D3(BJ)": -8.0, "r²SCAN-D4": -8.7, "ωB97M(2)": -9.1, "CCSD(T)": -9.4}, "spread_across_methods_in_powers_of_ten": 1.4, "in_ωB97M-V": {"set_by": "the products' parting", "ΔH_kJ_per_mol": 289, "log10_of_the_prefactor_of_exp(−ΔH/RT)_per_s": 17.5}}, "400 °C": {"log10_of_the_rate_per_s": {"ωB97M-V": -5.0, "PBE0-D3(BJ)": -4.2, "r²SCAN-D4": -4.9, "ωB97M(2)": -5.2, "CCSD(T)": -5.4}, "spread_across_methods_in_powers_of_ten": 1.2, "in_ωB97M-V": {"set_by": "the products' parting", "ΔH_kJ_per_mol": 290, "log10_of_the_prefactor_of_exp(−ΔH/RT)_per_s": 17.5}}}, "species": [{"species": "Nb(O)H3", "name": "trihydridooxoniobium", "formula": "H3NbO", "spin": "singlet", "starts_relaxed": {"by the learned potential": 16, "by DFT, until clearly higher": 3}, "in_PBE0-D3(BJ)": {"bonds_to_the_centre": [{"ligand": "O", "count": 1, "distances_Å": {"Nb–O": 1.662}, "bond_order": 2.25, "relaxed_force_constant_N_per_m": 907, "ligand's_intrinsic_charge_e": -0.43}, {"ligand": "H", "count": 3, "distances_Å": {"Nb–H": 1.772}, "bond_order": 0.89, "relaxed_force_constant_N_per_m": 191, "ligand's_intrinsic_charge_e": -0.27}], "angles_degrees": {"H–Nb–H": [115], "H–Nb–O": [103]}, "centre's_charge_e": {"intrinsic": 1.25, "Bader": 2.2}, "dipole_moment_D": 2.35, "highest_filled_level_eV": -9.15, "orbital_gap_eV": 6.35, "zero_point_energy_kJ_per_mol": 58.2, "entropy_at_298_K_J_per_mol_K": 256, "strongest_harmonic_infrared_bands_[cm⁻¹,km/mol]": [[618, 117], [722, 188], [1073, 203], [1806, 720], [1832, 70]], "atoms_Å": "Nb 0.000 0.000 0.000; O 0.412 -1.610 -0.012; H 0.108 0.443 -1.712; H 1.241 0.709 1.048; H -1.640 -0.022 0.671"}}, {"species": "Nb(O)H2", "name": "dihydridooxoniobium", "formula": "H2NbO", "spin": "doublet", "⟨S²⟩_in_ωB97M-V": 0.754, "starts_relaxed": {"by the learned potential": 16, "by DFT, until clearly higher": 5}, "in_PBE0-D3(BJ)": {"bonds_to_the_centre": [{"ligand": "O", "count": 1, "distances_Å": {"Nb–O": 1.666}, "bond_order": 2.26, "relaxed_force_constant_N_per_m": 886, "ligand's_intrinsic_charge_e": -0.46}, {"ligand": "H", "count": 2, "distances_Å": {"Nb–H": 1.777}, "bond_order": 0.88, "relaxed_force_constant_N_per_m": 181, "ligand's_intrinsic_charge_e": -0.29}], "angles_degrees": {"H–Nb–H": [112], "H–Nb–O": [104]}, "centre's_charge_e": {"intrinsic": 1.03, "Bader": 1.81}, "centre's_intrinsic_spin_population": 1.13, "dipole_moment_D": 3.88, "highest_filled_level_eV": -6.28, "orbital_gap_eV": 3.71, "zero_point_energy_kJ_per_mol": 37.8, "entropy_at_298_K_J_per_mol_K": 267, "strongest_harmonic_infrared_bands_[cm⁻¹,km/mol]": [[527, 142], [631, 117], [1056, 205], [1763, 412], [1788, 144]], "atoms_Å": "Nb 0.000 0.000 0.000; O 0.157 -0.586 -1.551; H 1.628 0.588 0.400; H -0.440 -1.434 0.954"}}, {"species": "H", "name": "hydrogen atom", "formula": "H", "smiles": "[H]", "spin": "doublet", "⟨S²⟩_in_ωB97M-V": 0.75}], "run_times": ["search over shapes, conformers and spins, with the learned potential OrbMol-v2, 2 runs (4 to 5 atoms): 19 to 21 s each on 4 vCPUs (AMD EPYC).", "PBE0-D3(BJ) relaxations and vibrations, in the DFT code, 3 runs (1 to 5 atoms): 4 to 245 s each on 4 vCPUs (AMD EPYC, Intel Xeon).", "single points in four functionals, with PBE0's charges and bond orders, in the DFT code, 3 runs (1 to 5 atoms): 7 to 54 s each on 4 vCPUs (AMD EPYC, Intel Xeon).", "PBE0 single points without and with spin–orbit coupling, in the DFT code, 3 runs (1 to 5 atoms): 3 to 24 s each on 4 vCPUs (AMD EPYC).", "CCSD(T) in a triple-zeta basis, and MP2 in a quadruple-zeta one, in the DFT code (5 atoms): 16 s on 8 vCPUs (AMD EPYC).", "CCSD(T) in a triple-zeta basis, and MP2 in a quadruple-zeta one, in the DFT code, 2 runs (1 to 4 atoms): 2 to 44 s each on 4 vCPUs (AMD EPYC).", "PBE0-D3(BJ) single points of the two unrelaxed fragments, in the DFT code (4 atoms): 7 s on 4 vCPUs (AMD EPYC)."]}